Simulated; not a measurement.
{"formula": "Ba6OSe3S2", "space_group": "C2/m", "property": "Seebeck coefficient against doping and temperature", "of": {"carriers": "electrons"}, "method": {"name": "Boltzmann equation at a constant relaxation time, on r²SCAN's bands with spin–orbit coupling and without rVV10", "program": "The DFT code and BoltzTraP2 26.3.1", "known_error": "In our only tests with gaps over 1 eV in r²SCAN, on three oxides and TiCoSb, whose gaps reach 2.2 eV, it fell short of all 14 measured coefficients, typically by a third. Our checks add no k-points between the lines that a note describes, so a value can occasionally be off by several times what they show, above all where many bands cross near an edge, as in a supercell."}, "notes": ["Each mass is that of one parabolic band with as many electrons and the same conductivity or Seebeck coefficient.", "The values without an axis are for grains of all orientations side by side. In so low a symmetry the axes are the conductivity's principal ones, which are found anew at each doping and temperature.", "While one sign of carrier conducts, the coefficient depends on how the relaxation time changes with energy, and not on its length. The second set of values has scattering in proportion to the density of states, which in doped crystals missed measurements by more, nearly always falling short, and sometimes had the wrong sign.", "The highest power factor is sought among the dopings of 10¹⁷ to 10²¹ per cm³ that give the coefficient the carriers' own sign, and leave the Fermi level within 0.5 eV of the gap.", "Doping only moves the Fermi level in the static crystal's bands, which is crude at 10²¹ per cm³. Phonon drag and polarons are left out, and whether the crystal can be so doped or so heated isn't calculated.", "The remaining notes are on the crystal's structure and ground state.", "The gap in r²SCAN+rVV10 is typically 20 to 30% too narrow, by our tests."], "structure": {"cell": {"a": 19.565, "b": 4.5, "c": 9.032, "beta": 103.54}, "sites": [["Ba", "4i", 0.1526, 0, 0.0807], ["Ba", "4i", 0.1689, 0, 0.5812], ["Ba", "4i", 0.4999, 0, 0.7749], ["O", "2a", 0, 0, 0], ["Se", "2c", 0, 0, 0.5], ["Se", "4i", 0.3305, 0, 0.1628], ["S", "4i", 0.3362, 0, 0.6701]], "relaxed_in": "r²SCAN+rVV10", "starting_structure": "a calculated one from the Alexandria database"}, "values": {"net_doping_per_cm3": [1e+18, 1e+19, 1e+20, 1e+21], "seebeck_coefficient_microvolt_per_K": {"300 K": [-470, -282, -129, -30], "600 K": [-587, -390, -205, -63], "900 K": [-644, -446, -254, -92]}, "seebeck_coefficient_with_scattering_by_density_of_states_microvolt_per_K": {"300 K": [-372, -187, -77, -16], "600 K": [-500, -307, -144, -36], "900 K": [-572, -375, -194, -56]}, "seebeck_coefficient_by_axis_microvolt_per_K": {"best conducting": {"300 K": [-458, -270, -122, -33], "600 K": [-578, -381, -199, -65], "900 K": [-639, -442, -251, -93]}, "second": {"300 K": [-458, -270, -122, -34], "600 K": [-578, -382, -200, -65], "900 K": [-639, -442, -251, -91]}, "third": {"300 K": [null, null, -147, -23], "600 K": [null, null, -219, -59], "900 K": [-656, -458, -262, -90]}}, "conductivity_over_relaxation_time_1e18_per_ohm_m_s": {"300 K": [0.062, 0.62, 6.0, 54], "600 K": [0.06, 0.6, 5.9, 53], "900 K": [0.058, 0.58, 5.7, 52]}, "conductivity_over_relaxation_time_by_axis_1e18_per_ohm_m_s": {"best conducting": {"300 K": [0.077, 0.75, 6.8, 57], "600 K": [0.068, 0.67, 6.5, 57], "900 K": [0.063, 0.63, 6.2, 56]}, "second": {"300 K": [0.075, 0.73, 6.6, 57], "600 K": [0.066, 0.66, 6.3, 56], "900 K": [0.062, 0.62, 6.1, 55]}, "third": {"300 K": [null, null, 4.8, 47], "600 K": [null, null, 4.9, 47], "900 K": [0.048, 0.48, 4.9, 46]}}, "fermi_level_above_the_conduction_band_bottom_eV": {"300 K": [-0.06, 0.0, 0.09, 0.34], "600 K": [-0.2, -0.08, 0.06, 0.34], "900 K": [-0.36, -0.18, 0.01, 0.32]}, "conductivity_mass_in_electron_masses": {"300 K": [0.45, 0.46, 0.47, 0.52], "600 K": [0.47, 0.47, 0.48, 0.53], "900 K": [0.49, 0.49, 0.49, 0.54]}, "seebeck_mass_in_electron_masses": {"300 K": [0.83, 0.88, 1.1, 1.0], "600 K": [1.0, 1.0, 1.1, 1.1], "900 K": [1.1, 1.1, 1.1, 1.1]}, "highest_power_factor_over_relaxation_time_1e10_W_per_m_K2_s": {"300 K": null, "600 K": 29, "900 K": 49}, "doping_at_that_power_factor_per_cm3": {"300 K": null, "600 K": 3e+20, "900 K": 4e+20}, "seebeck_coefficient_at_that_power_factor_microvolt_per_K": {"300 K": null, "600 K": -135, "900 K": -144}, "gap_of_these_bands_eV": 2.16}, "ground_state": {"method": "r²SCAN+rVV10", "program": "dft", "energy_above_hull_meV_per_atom": 81, "magnetic_order": "none"}, "notes_on_the_results": {"notes": ["The bands have a gap of 2.16 eV, against a gap of 2.26 eV without spin–orbit coupling.", "Within 0.3 eV of their bottom, the conduction bands have minima at the zone-boundary point k = (1, 0, 0) (one valley) and at the zone-boundary point k = (0.5, 0.5, 0) (2 valleys, 0.05 eV higher). Here k is in the reciprocal axes of the conventional cell. Valleys with a barrier of under 15 meV between them count as one. Where two bands cross, the interpolation can make the crossing look like a valley.", "The sums count the calculated bands' states within 1.2 eV of the band edges, with BoltzTraP2's limit on the Fermi function's argument (fd._FD_XMAX) set to 60. For the second set, our script finds the mean squared velocity at each energy in bins of 0.005 meV, on up to eight randomly shifted k-meshes.", "BoltzTraP2 interpolated the bands from 747 k-points that symmetry leaves distinct, and misses further points near the edges by about 1 meV. The crystal's lattice planes lie up to 9.5 Å apart, so each k-point near a band edge was put on a line of 12 across the zone, at right angles to those planes. As a check, the sums were repeated with lines of half as many, and with a Fourier series that is smoother from one line to the next, each time with other random shifts. That changes the given tables of Seebeck coefficients and conductivities by 4% or less, with a coefficient's size taken as at least 86 μV/K and at most 500. Any that it changes by over 5%, or doesn't give, is null, as is an axis's coefficient wherever its conductivity is. So is any mass or power factor that rests on one, or itself changes by over 10%, or whose best doping isn't settled."]}, "run_times": {"this_property": ["r²SCAN single point, 2 runs (12 atoms): 11 s (24 k-points) and 27 s (108 k-points) on 4 vCPUs (AMD EPYC).", "r²SCAN single point with band energies, 2 runs (12 atoms, 24 k-points): 11 s (bands at 45 k-points) and 13 s (bands at 75 k-points) on 16 vCPUs (AMD EPYC).", "r²SCAN single point with band energies (12 atoms, 24 k-points, bands at 11 k-points): 15 s on 4 vCPUs (AMD EPYC).", "r²SCAN+SOC single point with band energies, 3 runs (12 atoms, 24 k-points): from 33 s (bands at 35 k-points) to 2.3 min (bands at 176 k-points) on 16 vCPUs (Intel Xeon), summing to 5.1 min.", "r²SCAN+SOC single point with band energies, 2 runs (12 atoms, 24 k-points): 1.8 min (bands at 202 k-points) and 3.8 min (bands at 203 k-points) on 16 vCPUs (Intel Xeon).", "BoltzTraP2, band interpolation and Boltzmann transport, 3 runs (12 atoms, 16 bands): from 16 s (534 irreducible k-points) to 21 s (747 irreducible k-points) on 4 vCPUs, summing to 57 s.", "BoltzTraP2, band interpolation and search for valleys (12 atoms, 16 bands, 348 irreducible k-points): 3 s on 4 vCPUs (AMD EPYC).", "Together these used 3.1 vCPU-hours."]}}